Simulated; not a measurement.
{"formula": "TaSi2", "space_group": "P6_222", "property": "dilute substitutional solute", "of": {"solute": "Co"}, "method": {"name": "r²SCAN supercell, relaxed in a fixed cell and corrected for its strain", "program": "dft", "known_error": "In pure non-magnetic metals, plain r²SCAN missed 22 measured heats of solution by 0.13 eV on average and up to 0.5, 32 changes of volume by 0.6 Å³ and up to 3.8, with transition metals' the worst, and 18 bindings with a vacancy by 0.07 eV and up to 0.2, and all three heats at saturation were 0.3 to 0.7 eV too high; no compound was checked."}, "notes": ["Those differ slightly, which adds to the error of any difference between the runs, and can by itself fail a check.", "One atom of Co took the place of one of Si or Ta in a supercell of 72 atoms that repeats every 9.6 Å, and the atoms were relaxed in the fixed cell. Each of two unlike sites was calculated.", "No site between the atoms was calculated. Each relaxation kept its starting symmetry, so a lower form with less would have been missed. Zero-point motion and the entropy of vibrations are left out.", "The values leave out spin–orbit coupling."], "values": {"replaces": "Si", "heat_of_solution_from_its_element_eV": 0.86, "chemical_potential_of_the_replaced_atom_for_that_heat_from_its_element_eV": -0.22, "heat_of_solution_at_saturation_eV": 1.72, "change_of_volume_Å3_per_solute_atom": 0.6, "solute_moment_μB": 1.6}, "structure": {"cell": {"a": 4.78, "c": 6.555}, "sites": [["Ta", "3c", 0.5, 0, 0], ["Si", "6i", 0.1583, 0.3166, 0]], "relaxed_in": "r²SCAN", "starting_structure": "a calculated one from the Materials Project"}, "ground_state": {"method": "r²SCAN", "program": "dft", "energy_above_hull_meV_per_atom": 0, "magnetic_order": "none"}, "notes_on_the_results": {"notes": ["Its heat of solution on Si is 0.86 eV, counted from ferromagnetic fcc Co (space group Fm-3m, lower in r²SCAN than its usual form). That is for the growth of the host that favours the solute most, with a chemical potential, counted from the element at 0 K, of −0.22 eV for Si, in equilibrium with solid Ta₅Si₃ from the Materials Project. It would be 1.01 eV on Ta, in the growth that favours each. So those differences aren't site preferences. In a growth in which the host is poorest in Si, the Co prefers the site of Si to that of Ta by 0.59 eV. In a growth in which the host is poorest in Ta, the Co prefers the site of Ta to that of Si by 0.07 eV. At saturation the heat on Si is 1.72 eV, with chemical potentials, counted from the elements at 0 K, of −0.86 eV for Co and −0.22 eV for Si, in equilibrium with solid Ta₅Si₃ from the Materials Project and solid Ta₄Co₄Si₇ from the Materials Project. The higher that is, the less dissolves. r²SCAN puts the magnetic metal Co too low in energy beside many of its compounds, so a heat that is counted from it may be some tenths of an eV too high, above all where the solute loses its moment.", "Relaxing moves the nearest atoms: 5 Si by 0.11 Å inwards on average; 5 Ta by 0.04 Å outwards on average. By the cell's stress and the host's bulk modulus, each atom of Co would swell the crystal by 0.6 Å³, or 4% of a mean atom's volume. The Co has a moment of 1.55 μB. A real solute's may fluctuate or be screened, which this calculation can't show, and its size and heat depend on it. The cell has a net moment of 1.61 μB, along the solute's."]}, "run_times": {"this_property": ["Choice of a supercell: 3 s on 16 vCPUs (AMD EPYC).", "r²SCAN single point, 3 runs (9 atoms, 1,440 k-points): 17 to 19 s each on 4 vCPUs (AMD EPYC), summing to 53 s.", "r²SCAN single point, 3 runs (72 atoms, spin-polarised): from 60 s (18 k-points) to 6.5 min (180 k-points) on 16 vCPUs (AMD EPYC), summing to 8.7 min.", "r²SCAN relaxation in a fixed cell, 6 runs (72 atoms, 18 k-points): from 43 s (4 steps) to 2.1 min (spin-polarised, 5 steps) on 16 vCPUs (AMD EPYC), summing to 7.6 min.", "r²SCAN single point (72 atoms, 180 k-points, spin-polarised): 69 min on 16 vCPUs (AMD EPYC).", "Together these used 23 vCPU-hours.", "Its runs, timed or not, include those on the perfect crystal, but not any shared ones behind its elements' energies and its competing phases."]}}